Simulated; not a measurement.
{"formula": "Ca4O(PO4)2", "space_group": "P2_1", "property": "surface energy and band edges", "of": {"face": "(1 0 0)", "termination": "Ca (out of CaO), with Ca at 0.32 Å, O (out of CaO) at 0.52 Å, 2 O at 0.80 Å and O at 1.03 Å beneath it as cut"}, "method": {"name": "r²SCAN on a slab, with HSE06 for the band edges that are marked so", "program": "dft", "known_error": "In our tests on ten faces, ionisation energies were on average 0.4 eV off in HSE06 and 0.8 in r²SCAN, and up to 1.1 and 1.7 too low (MgO), and seven faces' affinities 0.3 and 0.4 eV off on average, and up to 0.9 and 1.2; the surface energy is untested."}, "notes": ["The band edges are the crystal's own, and leave out the face's states in the gap.", "The cut isn't flat, but goes round some atoms.", "The cut breaks 21.3 Ca–O (2.31 to 2.73 Å) bonds per nm², for the two new faces together.", "The slab is bare and stoichiometric. A learned potential (PET-OMat) chose its cut and starting positions, from which r²SCAN relaxed it, with its middle held. A reconstruction may have been missed.", "The remaining notes are on the crystal's structure and ground state.", "The gap in r²SCAN is typically 20 to 30% too narrow, by our tests."], "caution": "Some of these results are doubtful; see the notes after them.", "structure": {"cell": {"a": 6.999, "b": 11.944, "c": 9.432, "beta": 90.85}, "sites": [["Ca", "2a", 0.0133, 0, 0.3628], ["Ca", "2a", 0.0324, 0.7748, 0.8935], ["Ca", "2a", 0.2301, 0.2348, 0.4683], ["Ca", "2a", 0.248, 0.5098, 0.0127], ["Ca", "2a", 0.2583, 0.0395, 0.7436], ["Ca", "2a", 0.2708, 0.7312, 0.2526], ["Ca", "2a", 0.4675, 0.2297, 0.1027], ["Ca", "2a", 0.4867, 0.9848, 0.4127], ["P", "2a", 0.2319, 0.3229, 0.7852], ["P", "2a", 0.239, 0.008, 0.0895], ["P", "2a", 0.2368, 0.4726, 0.3198], ["P", "2a", 0.2904, 0.7571, 0.6248], ["O", "2a", 0.0425, 0.2985, 0.7064], ["O", "2a", 0.0797, 0.5491, 0.2612], ["O", "2a", 0.0825, 0.958, 0.9929], ["O", "2a", 0.096, 0.6955, 0.6263], ["O", "2a", 0.1653, 0.1172, 0.1596], ["O", "2a", 0.2089, 0.4347, 0.4745], ["O", "2a", 0.2288, 0.2952, 0.9446], ["O", "2a", 0.2309, 0.0592, 0.5099], ["O", "2a", 0.2476, 0.3655, 0.227], ["O", "2a", 0.2645, 0.6932, 0.0156], ["O", "2a", 0.2705, 0.4509, 0.774], ["O", "2a", 0.2901, 0.9293, 0.2137], ["O", "2a", 0.2891, 0.8419, 0.75], ["O", "2a", 0.3276, 0.8143, 0.4835], ["O", "2a", 0.3851, 0.2528, 0.7113], ["O", "2a", 0.4137, 0.0373, -0.0014], ["O", "2a", 0.4218, 0.5406, 0.314], ["O", "2a", 0.4585, 0.6748, 0.6578]], "relaxed_in": "r²SCAN", "starting_structure": "a measured one from the Crystallography Open Database", "slab": {"atoms": 180, "thickness_A": 21.0, "surface_cell": {"a": 9.43, "b": 11.94, "gamma": 90.0}}}, "values": {"surface_energy_J_per_m2": 0.91, "ionisation_energy_eV": 4.93, "electron_affinity_eV": -0.2, "ionisation_energy_hse06_eV": 5.66, "electron_affinity_hse06_eV": -0.53, "gap_at_face_eV": 3.76, "empty_surface_states_below_conduction_bottom_eV": 1.38, "tensile_surface_stress_averaged_over_directions_N_per_m": 0.2, "outer_atoms_move_out_from_slab_middle_A": {"Ca": -0.49}}, "ground_state": {"method": "r²SCAN", "program": "dft", "energy_above_hull_meV_per_atom": 0, "magnetic_order": "none"}, "notes_on_the_results": {"notes": ["Relaxing moves Ca atoms by up to 1.1 Å, so the values are of a face that has rearranged, and may no longer end as it was cut.", "The lowest of the face's empty states lies only 1.17 eV under the vacuum level, and so may reach well outside the face.", "The surface stress isn't converged with thickness: a thinner slab gives 0.4 N/m.", "Another cut of this face gives 0.91 J/m²."]}, "run_times": {"this_property": ["The learned potential PET-OMat, first guess at the structure, which DFT may not use (60 atoms): 19 s on 4 vCPUs (AMD EPYC).", "The learned potential PET-OMat, screening and relaxations of candidate slabs, 7 runs: from 8 s (at most 128 atoms) to 19 min (at most 200 atoms, 5 faces) on 16 vCPUs, summing to 66 min.", "r²SCAN relaxation in a fixed cell, 6 runs (cell with vacuum): from 72 s (120 atoms, 4 k-points, 6 steps) to 4.6 min (180 atoms, 6 k-points, 7 steps) on 16 vCPUs (AMD EPYC), summing to 15 min.", "r²SCAN single point, 24 runs: from 21 s (60 atoms, 3×3×3 k-mesh) to 13 min (180 atoms, 32 k-points, cell with vacuum) on 16 vCPUs (AMD EPYC), summing to 77 min.", "r²SCAN single point (300 atoms, 24 k-points, cell with vacuum): 28 min on 32 vCPUs (Intel Xeon).", "r²SCAN single point with band energies, 5 runs: from 13 s (60 atoms, 8 k-points, bands at 1 k-point) to 5.6 min (180 atoms, 6 k-points, bands at 12 k-points, cell with vacuum) on 16 vCPUs (AMD EPYC), summing to 17 min.", "HSE06 single point (60 atoms, 8 k-points): 37 s on 32 vCPUs (AMD EPYC).", "HSE06 single point, 3 runs (120 atoms, 4 k-points, cell with vacuum): 3.5 to 4.7 min each on 16 vCPUs (AMD EPYC), summing to 13 min.", "Together these used 65 vCPU-hours.", "These runs were for 7 cuts of its faces together."]}}